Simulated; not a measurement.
{"formula": "Be3WN4", "space_group": "Pmn2_1", "property": "relaxed structure and formation energy", "method": {"name": "r²SCAN", "program": "dft", "known_error": "On compounds other than oxides and halides in our tests, it missed measured formation enthalpies by 0.06 eV per atom and volumes by 1.6% on average. Its competing phases and elements may have used any of our builds. Put on one zero, their energies agreed within 0.13 meV per atom in nine of ten, but about one magnetic run in fifty ended in another state."}, "notes": ["A learned potential took the relaxation's first steps, and DFT finished it. No distortion of lower symmetry was looked for, except any that an order of spins or orbitals brings, so the crystal may be unstable against one.", "The values with spin–orbit coupling rest on a further run, with no atom moved. All the others leave it out.", "The hull is built from a list of measured and predicted phases of these elements, in the same method. Most of those were relaxed by a learned potential and then loosely by DFT, which in a few left the potential's cell as it was.", "In our tests the cohesive energies of 22 transition metals missed by 0.4 eV per atom on average, and a compound carries its elements' errors in proportion.", "A label such as Be1 counts that element's sites, in the structure's order.", "The formation energy is relative to hcp Be, bcc W and N₂ molecules.", "Our list of phases has no other structure of this formula, so none was compared.", "The gap in r²SCAN is typically 20 to 30% too narrow, by our tests."], "structure": {"cell": {"a": 5.927, "b": 5.119, "c": 4.691}, "sites": [["Be", "2a", 0, 0.1847, 0], ["Be", "4b", 0.248, 0.3398, 0.4988], ["W", "2a", 0, 0.8352, 0.4933], ["N", "2a", 0, 0.1823, 0.3742], ["N", "2a", 0, 0.836, 0.8894], ["N", "4b", 0.241, 0.3397, 0.8735]], "relaxed_in": "r²SCAN", "before_relaxation": {"source": "a guess, made by putting other elements into another crystal's structure, and relaxing or resizing it with learned potentials", "space_group": "Pmn2_1", "cell": {"a": 5.927, "b": 5.128, "c": 4.696}, "sites": [["Be", "2a", 0, 0.1816, 0], ["Be", "4b", 0.2488, 0.3391, 0.4998], ["W", "2a", 0, 0.8366, 0.4933], ["N", "2a", 0, 0.1833, 0.3745], ["N", "2a", 0, 0.8365, 0.8914], ["N", "4b", 0.2415, 0.3391, 0.8737]]}}, "values": {"formation_energy_eV_per_atom": -0.976, "energy_above_hull_meV_per_atom": 0, "cohesive_energy_eV_per_atom": 5.79, "band_gap_eV": 3.34, "gap_is_direct": false, "least_direct_gap_eV": 3.67, "density_g_per_cm3": 6.23, "volume_Å3_per_atom": 8.9, "magnetic_order": "none", "formation_energy_with_spin_orbit_eV_per_atom": -0.97, "band_gap_with_spin_orbit_eV": 3.31, "least_direct_gap_with_spin_orbit_eV": 3.6, "dimensions_of_bonding": 3, "is_polar": true, "nearest_neighbours_Å": {"Be–N": 1.74, "W–N": 1.86}, "neighbours": {"Be1": "4 N (2 at 1.74, 1 at 1.76 and 1 at 1.86 Å) [BeN₄ tetrahedron]", "Be2": "4 N at 1.74 to 1.82 Å [BeN₄ tetrahedron]", "W": "4 N at 1.86 Å [WN₄ tetrahedron]", "N1": "3 Be (1 at 1.76 and 2 at 1.78 Å) and 1 W at 1.86 Å", "N2": "3 Be (2 at 1.82 and 1 at 1.86 Å) and 1 W at 1.86 Å", "N3": "3 Be (2 at 1.74 and 1 at 1.76 Å) and 1 W at 1.86 Å"}, "shortest_distances_of_other_pairs_Å": {"Be–Be": 2.86, "Be–W": 2.9}, "lowest_mixture_of_other_formulas": [{"formula": "BeWN2", "space_group": "P6_3mc", "share_of_atoms": 0.5, "formation_energy_eV_per_atom": -0.914, "structure_is_from": "our own calculations"}, {"formula": "Be3N2", "space_group": "Ia-3", "share_of_atoms": 0.417, "formation_energy_eV_per_atom": -1.219, "structure_is_from": "the Materials Project"}, {"formula": "N2", "space_group": "Pa-3", "share_of_atoms": 0.083, "formation_energy_eV_per_atom": -0.016, "structure_is_from": "the Materials Project"}], "energy_above_that_mixture_meV_per_atom": -10}, "notes_on_the_results": {"notes": ["Through its 4 N, each Be shares corners with 8 Be (Be–N–Be 109 to 113°) and 4 W. Through its 4 N, W shares corners with 12 Be.", "The relaxed crystal is itself among the listed phases, one built by analogy with a form of Zn₃WN₄.", "No moments survive from a start with parallel spins.", "The band gap is indirect, from a point near k = (0, 0.37, 0) to a point near k = (0.2, 0, 0). The least direct gap lies at a point near k = (0, 0.29, 0). Here k is in the reciprocal axes of the conventional cell."]}, "run_times": {"relaxation_and_ground_state": ["The learned potential PET-MAD, first guess at the structure, which DFT may not use (16 atoms): 13 s on 4 vCPUs (Intel Xeon).", "r²SCAN single point, 3 runs (16 atoms): from 7 s (48 k-points) to 25 s (280 k-points) on 4 vCPUs, summing to 45 s.", "r²SCAN relaxation (16 atoms, 72 k-points, 5 steps): 11 s on 4 vCPUs (AMD EPYC).", "r²SCAN single point with band energies (16 atoms, 72 k-points, bands at 95 k-points): 10 s on 16 vCPUs (AMD EPYC).", "r²SCAN single point with band energies, 2 runs (16 atoms, 72 k-points): 8 s (bands at 17 k-points) and 9 s (bands at 32 k-points) on 4 vCPUs (AMD EPYC).", "r²SCAN+SOC single point with band energies (16 atoms, 48 k-points, bands at 16 k-points): 7 s on 16 vCPUs (AMD EPYC).", "Together these used 10 vCPU-minutes."]}}